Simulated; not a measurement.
{"film": "amorphous GeO₂", "guest": "Fe", "charge": "+1", "method": "Plane-wave PAW DFT in our DFT code, at Γ, in fixed periodic cells with one added atom of the guest. Many starts were proposed by a learned potential, and r²SCAN found every structure here, with a cutoff of 330 eV, coarse grids and a held total spin. Energies are single points at those structures, with a free spin and the program's search for lower electronic states, in r²SCAN, r²SCAN+rVV10 and PBEsol at 570 eV, and in HSE06 and DD-PBE0 at 510 eV. (The cutoffs are smooth, and the program's warnings quote their upper ends, 10% higher.) Another method may prefer another site, spin or path than r²SCAN's. DD-PBE0 is PBE0 with 1/ε∞ of exact exchange, here 0.4. A full shell with a wide gap was tested for a magnetic state only in r²SCAN. There is no spin–orbit coupling, and no thermal or zero-point term. A cell's highest filled and lowest empty Kohn–Sham levels are given where they lie at the guest, shifted for its images, which can put them outside the gap.", "cells": "The film is modelled by 6 periodic cells, with no surface, which were chosen from 11 for a low energy and a wide gap. First the learned potential PET-MAD-S 1.6 quenched them from the melt at a median rate of about 60 K/ps, with springs to keep hot anions from pairing. r²SCAN, in an earlier build of our DFT code, then aged each by keeping whichever of over 100 local disturbances lowered it, and r²SCAN+rVV10 relaxed it to zero stress. This record uses 2 of them.", "check_against_measurements": "This film and charge haven't been checked. In the method's main check, which it missed, singly charged ions' barriers in SiO₂ and As₂Se₃ were about a quarter too low. Six looser comparisons were from 56% too low to 31% too high, and four disputed or doubtful measurements were missed by factors of 2 to 9.", "known_errors": "Cells' barriers scatter by a median 21% of their mean. A missed chain leaves a barrier too high, and a missed site too low. Searched twice as hard from another seed, 11 barriers under 2.8 eV moved by a mean of 7% (37% at worst). Higher ones are usually too high: 11 moved by a mean of 12% (39% at worst), mostly downwards. The RPA, at r²SCAN's structures, differed from 113 full shells' barriers by a mean of 4%, and VASP's r²SCAN from 14 barriers by 1%. In cells four times as large, 9 barriers at charge +1 moved by a mean of 1.4%, and 3 other saddles weren't found again. Real films have rarer and deeper traps, and other defects, than a few small cells do.", "film_alone": {"atoms_in_a_cell": {"Ge": 36, "O": 72}, "density_g_per_cm3": 3.45, "r²SCAN_permittivity_at_Γ_as_a_median_of_three_cells": {"static": 5.12, "optical": 2.5}, "gap_at_Γ_eV": {"r²SCAN": 4.08, "r²SCAN+rVV10": 4.04, "PBEsol": 3.39, "HSE06": 5.33, "DD-PBE0": 7.73}}, "definitions": "A cell's barrier is the highest top on the lowest chain of hops found that takes the guest from its lowest site to a site at least 10 Å away, and counts from the lowest site. The search, in r²SCAN, pulled the guest from the low sites in many directions, ran elastic bands between some of them, converged the saddles that mattered, and relaxed to both sides of each. The other methods were run only at the first site and r²SCAN's one or two highest tops, so they can miss their own highest. It's that atom's own barrier, with no field and no other defect. The charge is the whole cell's, and the barrier has no correction for its images. The film's strain energy is that of its atoms as they stand, with the guest taken away, over the untouched film. Its lasting change compares the last site with the first, each emptied and relaxed. Two of the film's atoms count as bonded up to 0.33 Å over their covalent radii's sum, unless both are Si, Ge, B or P and they share two or more N, O or C neighbours. A bond is listed as broken or made only if their distance also changes by over 0.5 Å, and a metal's contacts with metals, Si or Ge aren't listed.", "this_charge's_mean_energy_over_the_stablest_at_mid-gap_eV": {"r²SCAN": 0.0, "HSE06": 0.48}, "mean_barrier_eV": {"r²SCAN": 2.49, "r²SCAN+rVV10": 2.47, "PBEsol": 2.45, "HSE06": 2.37, "DD-PBE0": 2.7}, "methods_spread_percent_of_r²SCAN's": 13, "methods_agree_on_the_cells'_order": true, "rates": {"about": "log₁₀ of the rate a second of such a move, from each method's mean barrier, with an assumed prefactor of 10¹³ a second, no field, and the film and the charge unchanged. An error of 0.2 eV is 1.5 powers of ten at 400 °C.", "100 °C": {"r²SCAN": -20.6, "r²SCAN+rVV10": -20.4, "PBEsol": -20.1, "HSE06": -19.0, "DD-PBE0": -23.5, "r²SCAN's_slowest_and_fastest_cells": [-21.3, -19.9]}, "400 °C": {"r²SCAN": -5.6, "r²SCAN+rVV10": -5.5, "PBEsol": -5.3, "HSE06": -4.7, "DD-PBE0": -7.2, "r²SCAN's_slowest_and_fastest_cells": [-6.0, -5.2]}}, "by_cell": {"cell 1": {"search": "241 pulls and 15 bands met 126 sites and 14 converged saddles, in 9,308 force calls, of which the last 4,135 gained little or nothing.", "barrier_eV": {"r²SCAN": 2.54, "r²SCAN+rVV10": 2.5, "PBEsol": 2.47, "HSE06": 2.38, "DD-PBE0": 2.73, "r²SCAN in VASP 6.6.1": 2.55}, "r²SCAN": {"lowest_site": {"film's_bonds_changed": {"broken": {"Ge–O": 1}}, "neighbours_Å": "O 1.76, O 1.96, O 2.00, O 2.10, O 2.14", "guest's_Bader_charge_e": 1.85, "cell's_moment_μB": 5.0, "guest's_Hirshfeld_moment_μB": 4.08, "highest_filled_level": {"over_the_film's_valence_edge_eV": -0.1, "share_on_the_guest": 0.19}, "lowest_empty_level": {"over_the_film's_valence_edge_eV": 1.93, "share_on_the_guest": 0.87}, "film's_strain_energy_eV": 6.48, "atoms_within_3.6_Å_of_the_guest_xyz": "O 0.35 1.33 -1.10; O -0.72 -1.82 0.11; O -1.84 0.40 0.68; O 1.97 -0.57 0.43; O 0.04 -0.40 2.10; Ge -1.68 -1.21 1.79; Ge 1.61 -1.18 2.13; Ge 0.25 2.01 -2.70; O 1.31 -1.20 -2.97; Ge -3.15 1.56 0.36; Ge -0.87 -3.34 -0.77; Ge 3.59 0.01 -0.04"}, "highest_top": {"distance_from_the_lowest_site_Å": 3.9, "film's_bonds_changed_since_then": {"made": {"Ge–O": 1}}, "neighbours_Å": "O 1.84, O 2.05, O 2.24, O 2.25, O 2.54", "guest's_Bader_charge_e": 1.45, "cell's_moment_μB": 5.0, "guest's_Hirshfeld_moment_μB": 3.61, "highest_filled_level": {"over_the_film's_valence_edge_eV": 2.26, "share_on_the_guest": 0.92}, "film's_strain_energy_eV": 6.14, "atoms_within_3.6_Å_of_the_guest_xyz": "O 1.28 -1.04 -0.82; O -1.36 -0.24 1.52; O 0.28 1.89 -1.17; O -1.78 -1.11 -0.81; O 1.58 1.56 1.23; Ge -2.00 -1.90 0.80; O -0.49 -2.67 1.21; Ge 1.76 2.43 -0.31; Ge 1.51 -1.23 -2.52"}, "hops": [{"top_eV": 2.54, "neighbours_at_the_top_Å": "O 1.84, O 2.05, O 2.24, O 2.25, O 2.54", "next_site_eV": 1.08, "neighbours_there_Å": "O 1.98, O 2.03, O 2.07, O 2.15", "guest_moves_Å": 4.5, "film's_largest_move_Å": 2.0, "lesser_sites_passed": 5}, {"top_eV": 2.35, "neighbours_at_the_top_Å": "O 1.90, O 2.04, O 2.08, O 2.17", "next_site_eV": 1.99, "neighbours_there_Å": "O 2.00, O 2.13, O 2.13, O 2.15", "guest_moves_Å": 3.2, "film's_largest_move_Å": 0.5, "lesser_sites_passed": 1}, {"top_eV": 2.09, "neighbours_at_the_top_Å": "O 2.06, O 2.06", "next_site_eV": 1.35, "neighbours_there_Å": "O 2.09, O 2.12, O 2.19, O 2.19, O 2.34, O 2.45", "guest_moves_Å": 3.0, "film's_largest_move_Å": 0.5, "lesser_sites_passed": 1}, {"top_eV": 1.89, "neighbours_at_the_top_Å": "O 2.10, O 2.15, O 2.20, O 2.21", "next_site_eV": 1.5, "neighbours_there_Å": "O 1.86, O 2.06, O 2.22, O 2.31, O 2.57", "guest_moves_Å": 1.2, "film's_largest_move_Å": 1.1}, {"top_eV": 2.01, "neighbours_at_the_top_Å": "O 1.81, O 1.95, O 2.54", "next_site_eV": 1.1, "neighbours_there_Å": "O 1.88, O 1.96, O 2.06, O 2.08", "guest_moves_Å": 2.9, "film's_largest_move_Å": 0.5}, {"top_eV": 1.54, "neighbours_at_the_top_Å": "O 1.99, O 2.03, O 2.34, O 2.39, O 2.53", "next_site_eV": 1.34, "neighbours_there_Å": "O 1.97, O 1.98, O 2.07, O 2.15", "guest_moves_Å": 3.4, "film's_largest_move_Å": 0.7, "lesser_sites_passed": 2}], "film's_bonds_changed_at_the_end": {"made": {"Ge–O": 1}}, "lasting_change_in_the_film_eV": 0.0}}, "cell 2": {"search": "15 paths that a learned potential proposed, 330 pulls (61 of them drawing together atoms of the film that had lost a bond) and 21 bands met 223 sites and 55 converged saddles, in 17,944 force calls, of which the last 3,967 gained little or nothing.", "barrier_eV": {"r²SCAN": 2.44, "r²SCAN+rVV10": 2.43, "PBEsol": 2.43, "HSE06": 2.36, "DD-PBE0": 2.68}, "r²SCAN": {"lowest_site": {"film's_bonds_changed": {"broken": {"Ge–O": 1}}, "neighbours_Å": "O 1.79, O 2.00, O 2.01, O 2.08, O 2.25", "guest's_Bader_charge_e": 1.84, "cell's_moment_μB": 5.0, "guest's_Hirshfeld_moment_μB": 4.07, "highest_filled_level": {"over_the_film's_valence_edge_eV": -0.18, "share_on_the_guest": 0.24}, "lowest_empty_level": {"over_the_film's_valence_edge_eV": 1.93, "share_on_the_guest": 0.86}, "film's_strain_energy_eV": 6.29, "atoms_within_3.6_Å_of_the_guest_xyz": "O 0.29 -1.77 0.03; O 1.79 0.88 0.12; O 0.16 0.89 -1.80; O -0.47 1.97 0.45; O -1.51 -0.39 1.62; O -2.56 -0.49 -0.71; Ge 0.95 2.44 -0.77; O 0.98 -0.12 2.77; Ge -2.77 -1.39 0.78; Ge -0.56 -0.93 3.02; Ge -0.44 -3.06 0.99; Ge -1.84 2.54 1.43; Ge 3.43 0.25 0.25; Ge 0.89 0.37 -3.32"}, "highest_top": {"distance_from_the_lowest_site_Å": 6.3, "film's_bonds_changed_since_then": {"made": {"Ge–O": 1}}, "neighbours_Å": "O 2.04, O 2.10", "guest's_Bader_charge_e": 0.99, "cell's_moment_μB": 3.0, "guest's_Hirshfeld_moment_μB": 3.1, "highest_filled_level": {"over_the_film's_valence_edge_eV": 3.13, "share_on_the_guest": 0.78}, "film's_strain_energy_eV": 0.76, "atoms_within_3.6_Å_of_the_guest_xyz": "O -0.66 1.85 -0.52; O 1.72 -0.02 -1.21; O 2.25 0.04 1.40; Ge 3.02 -0.56 -0.05; O -2.09 1.42 1.95; Ge -1.70 2.63 0.76; O 1.56 2.94 0.18; Ge 0.53 3.06 -1.22"}, "hops": [{"top_eV": 1.79, "neighbours_at_the_top_Å": "O 1.81, O 1.86, O 1.93, O 2.16, O 2.21", "next_site_eV": 1.45, "neighbours_there_Å": "O 1.79, O 1.86, O 2.05, O 2.13, O 2.16", "guest_moves_Å": 1.6, "film's_largest_move_Å": 2.4, "lesser_sites_passed": 1}, {"top_eV": 2.39, "neighbours_at_the_top_Å": "O 1.82, O 2.06, O 2.11, O 2.16", "next_site_eV": 1.18, "neighbours_there_Å": "O 1.79, O 1.91, O 2.01, O 2.52, Ge 2.53", "guest_moves_Å": 1.3, "film's_largest_move_Å": 2.3, "lesser_sites_passed": 2}, {"top_eV": 2.44, "neighbours_at_the_top_Å": "O 2.04, O 2.10", "next_site_eV": 1.79, "neighbours_there_Å": "O 2.06, O 2.10, O 2.18, O 2.23, O 2.28", "guest_moves_Å": 6.9, "film's_largest_move_Å": 1.3, "lesser_sites_passed": 3}, {"top_eV": 2.4, "neighbours_at_the_top_Å": "O 2.04, O 2.05, O 2.21, O 2.34", "next_site_eV": 1.44, "neighbours_there_Å": "O 2.00, O 2.06, O 2.21, O 2.31, O 2.42", "guest_moves_Å": 3.4, "film's_largest_move_Å": 0.7, "lesser_sites_passed": 1}, {"top_eV": 2.24, "neighbours_at_the_top_Å": "O 2.05, O 2.05, O 2.13, O 2.32, O 2.47", "next_site_eV": 1.71, "neighbours_there_Å": "O 2.04, O 2.08, O 2.14, O 2.15", "guest_moves_Å": 0.9, "film's_largest_move_Å": 1.5}, {"top_eV": 2.23, "neighbours_at_the_top_Å": "O 1.93, O 2.06, O 2.09, O 2.55", "next_site_eV": 2.24, "neighbours_there_Å": "O 1.98, O 2.06, O 2.19, O 2.28", "guest_moves_Å": 2.1, "film's_largest_move_Å": 1.1, "lesser_sites_passed": 1}], "film's_bonds_changed_at_the_end": {"made": {"Ge–O": 1}}, "lasting_change_in_the_film_eV": 0.0}}}, "doubts": ["Some of these results are doubtful; see the notes after them."], "notes_on_the_results": {"doubts": ["At the highest top in cell 1, in r²SCAN, r²SCAN+rVV10, PBEsol and HSE06, an electron lies in the film, away from the guest.", "At the highest top in cell 1, in DD-PBE0, much of the spin lies in the film, away from the guest.", "In the single step over the highest top in cell 1, one of the film's atoms moves 1.4 Å, and the guest only 0.1 Å. That may be what frees the guest, or a lower chain may avoid it.", "At the highest top in cell 2, the state in r²SCAN and r²SCAN+rVV10 has a moment of about 3 μB, but the structure was found with 5.", "At the highest top in cell 2, the state in PBEsol has a moment of about 4 μB, but the structure was found with 5.", "At the highest top in cell 2, the program questions the state or energy in r²SCAN, r²SCAN+rVV10, PBEsol, HSE06 and DD-PBE0 (changed_orbitals)."]}, "run_times": ["further relaxations at one charge, in r²SCAN at the searches' cutoff, in our DFT code, 2 runs (109 atoms): 190 to 213 s each on one H100.", "a stretch of the search for hops, in r²SCAN at the searches' cutoff, in our DFT code, 3 runs (109 atoms): 1,274 to 4,080 s each on one H100.", "single points in r²SCAN, with the search for lower states, in our DFT code, 6 runs (108 to 109 atoms): 638 to 2,431 s each on 8 vCPUs (AMD EPYC 9755).", "single points in r²SCAN, then r²SCAN+rVV10, then PBEsol, with the search for lower states, in our DFT code, 6 runs (109 atoms): 448 to 1,034 s each on 8 vCPUs (AMD EPYC 9755).", "single points in HSE06, then DD-PBE0, with the search for lower states, in our DFT code (109 atoms): 1,522 s on 16 vCPUs (AMD EPYC 9755).", "single points in HSE06, then DD-PBE0, with the search for lower states, in our DFT code, 5 runs (109 atoms): 49 to 112 s each on one H100.", "relaxations of the film with the guest taken out, in r²SCAN at the searches' cutoff, in our DFT code, 2 runs (108 atoms): 466 to 479 s each on 4 vCPUs (AMD EPYC 9755).", "searches for saddles and their ends with a learned potential, and not DFT, 2 runs (109 atoms): 503 to 505 s each on one shared H100.", "saddles from proposed paths, in r²SCAN at the searches' cutoff, in our DFT code (109 atoms): 751 s on one H100.", "bands that could complete a lower chain, in r²SCAN at the searches' cutoff, in our DFT code (109 atoms): 56 s on one H100."]}